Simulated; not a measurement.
{"formula": "C28H46Li2N4", "space_group": "P-1", "property": "Bader charges", "method": {"name": "r²SCAN+rVV10, with Bader's analysis of the density", "program": "our DFT code", "known_error": "In our tests on over 100 crystals, our DFT code's and VASP's mean charges of an element differed by 0.01 e in the median, and by about 0.3 e at most, in perchlorates, where our DFT code's match a calculation with all the electrons."}, "notes": ["Sites are numbered by element in the order of the structure's list, and are given only where an element's atoms differ by 0.05 e or more.", "A Bader charge is not an oxidation state: in a salt it's usually smaller, and in an alloy it also counts how the atoms share the space.", "Our own script averages the atoms' charges, and gives any maximum of the density on a bond between two like atoms of a non-metal or metalloid to those atoms."], "caution": "The crystal's structure or ground state is in some doubt; see the notes after the results.", "values": {"mean_charges_e": {"Li": 0.88, "C": 0.07, "N": -1.13, "H": 0.02}, "charges_of_unlike_sites_e": {"C1": 0.29, "C2": -0.21, "C3": -0.09, "C4": -0.14, "C5": 0.33, "C6": 0.33, "C7": -0.19, "C8": -0.16, "C9": 0.34, "C10": 0.31, "C11": -0.06, "C12": -0.06, "C13": 0.31, "C14": -0.05, "H1": 0.01, "H2": 0.02, "H3": 0.06, "H4": 0.01, "H5": 0.01, "H6": 0.0, "H7": -0.02, "H8": 0.02, "H9": 0.01, "H10": 0.01, "H11": 0.05, "H12": 0.02, "H13": 0.07, "H14": 0.0, "H15": -0.02, "H16": 0.01, "H17": 0.03, "H18": 0.02, "H19": 0.02, "H20": 0.06, "H21": 0.02, "H22": 0.01, "H23": 0.03}, "mean_basin_volumes_Å3": {"Li": 3.4, "C": 10.2, "N": 10.7, "H": 7.0}}, "structure": {"cell": {"a": 8.477, "b": 8.877, "c": 9.935, "alpha": 101.95, "beta": 98.23, "gamma": 109.93}, "sites": [["Li", "2i", 0.1712, 0.436, 0.3305], ["C", "2i", 0.0008, 0.1032, 0.3564], ["C", "2i", 0.0455, 0.4656, 0.6792], ["C", "2i", 0.074, 0.5243, 0.558], ["C", "2i", 0.1123, 0.6669, 0.3258], ["C", "2i", 0.1451, 0.3743, 0.0122], ["C", "2i", 0.1966, 0.1769, 0.1243], ["C", "2i", 0.2373, 0.6272, 0.5443], ["C", "2i", 0.2528, 0.7122, 0.4356], ["C", "2i", 0.2546, 0.1446, 0.2632], ["C", "2i", 0.2814, 0.2348, 0.5134], ["C", "2i", 0.353, 0.8677, 0.9138], ["C", "2i", 0.4072, 0.875, 0.0551], ["C", "2i", 0.4224, 0.4475, 0.1622], ["C", "2i", 0.446, 0.9931, 0.8588], ["N", "2i", 0.1805, 0.213, 0.3735], ["N", "2i", 0.2367, 0.355, 0.1393], ["H", "2i", -0.0091, 0.9774, 0.361], ["H", "2i", 0.0064, 0.3089, -0.0017], ["H", "2i", 0.0524, 0.8448, 0.5603], ["H", "2i", 0.0769, 0.9074, 0.7453], ["H", "2i", 0.0566, 0.1135, 0.0869], ["H", "2i", 0.1202, 0.7284, 0.2419], ["H", "2i", 0.1562, 0.4995, 0.7657], ["H", "2i", 0.1712, 0.5058, 0.0229], ["H", "2i", 0.183, 0.3238, 0.9166], ["H", "2i", 0.22, 0.0097, 0.2476], ["H", "2i", 0.225, 0.287, 0.5941], ["H", "2i", 0.255, 0.1253, 0.0436], ["H", "2i", 0.2387, 0.7646, 0.8465], ["H", "2i", 0.2839, 0.1156, 0.5275], ["H", "2i", 0.3477, 0.6622, 0.6311], ["H", "2i", 0.3742, 0.8107, 0.4406], ["H", "2i", 0.3345, 0.7784, 0.0991], ["H", "2i", 0.3949, 0.2025, 0.2986], ["H", "2i", 0.4138, 0.3208, 0.5266], ["H", "2i", 0.4043, 0.9865, 0.7485], ["H", "2i", 0.4471, 0.5784, 0.1698], ["H", "2i", 0.4744, 0.3979, 0.0757], ["H", "2i", 0.4916, 0.4417, 0.2611]], "relaxed_in": "r²SCAN+rVV10", "starting_structure": "a measured one from the Crystallography Open Database"}, "ground_state": {"method": "r²SCAN+rVV10", "program": "our DFT code", "energy_above_hull_meV_per_atom": 146, "magnetic_order": "none"}, "notes_on_the_results": {"notes": ["The basins leave out 2% of the cell, where the density is under 0.001 electrons per bohr³.", "The remaining notes are on the crystal's structure and ground state.", "Its volume ends 6% smaller than in the measured structure from which it began. The calculation leaves out thermal and zero-point expansion.", "In our tests on crystals of molecules, so narrow a gap in r²SCAN+rVV10 was typically 25 to 40% narrower than HSE06's, which may itself be too narrow."]}, "run_times": {"this_property": ["Our DFT code, r²SCAN+rVV10 single point with Bader charges (80 atoms, 64 k-points): 37 s on 16 vCPUs (AMD EPYC)."]}}